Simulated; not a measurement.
{"what": "Modifying a surface, as before an etch: added I, on bare 4H-SiC(11-20)", "coverage": "12 I atoms in the cell, which is 11.2 per nm², or 6 for each (1×1) cell of the unreconstructed face", "series": "The coverage changes, through 2, 4, 8 and 12 in the cell.", "method": "Plane-wave PAW DFT in our DFT code, with a smooth cutoff centred on 570 eV, a Γ-centred 3×3 mesh, a dipole correction, and Gaussian smearing of 0.02 eV, extrapolated to zero. Slabs and gases were relaxed in r²SCAN+rVV10. RPBE, rev-vdW-DF2 and HSE06 are single points on the r²SCAN+rVV10 structures and lattice, and of those only rev-vdW-DF2 has dispersion. The cell keeps the untreated lattice, so a modified layer can be strained. Energies have no zero-point, thermal or spin–orbit terms, and none is a barrier. Each slab's energy had a search for lower electronic states, spin-polarised ones included (a lighter one in HSE06). Each gas is the lowest of a few shapes, in each functional's own lowest spin, which needn't be the measured ground state.", "starting_surface": "C₅₆Si₅₆, over 107.2 Å². The slab was cut from the bulk crystal, with 7 atomic layers and a bare, relaxed back. The lowest 3 are held. The best arrangements from annealing with the learned potential PET-MAD-S were at most 0.01 eV lower in DFT.", "search": "Basin hopping with short anneals, on the learned potentials PET-MAD-XS and PET-MAD-S (1.6), which have no spin, tried 8,637 structures, with the added atoms on the surface, in its bonds and beneath it. From the lowest, 400 more were tried on another learned potential. In at least one round the lowest there didn't count, as part of its layer had come off or stood too high. The lowest structures with other added elements were also tried here, first on a learned potential. The structure shown was missed by this coverage's own search, and made from the lowest with another element in the added one's place. The surface's own atoms could move, but none was added or lost. A structure didn't count if a molecule had come off, if two like added atoms had bonded, if one lay among the held atoms, or if it stood over 6 Å above the starting top. DFT calculated 23 of them and relaxed 11, with PET-MAD-S choosing the optimiser's steps. DFT ranked them without spin, apart from the few that had a search for lower states, and then tried 8 of the others again with spin. The lowest in this cell needn't be the real surface's form, nor one that it can reach.", "known_errors": "This kind's check against measurements passed for structures, and missed for energies and levels. In r²SCAN+rVV10, 25 bond lengths of adatoms on metals, Si and Ge were off by a mean 1.3% (0.03 Å), and the commonest site was right in all 30 layers, though for I on Ni(100) the lowest structure was a rebuilt one, and not the measured overlayer. It overbound H, O, Cl and I on metals by a mean 12% of the bond to the free atom (0.41 eV in 14 cases, against a mark of 8%), and by 28% in the four with a halogen. On those 14, rev-vdW-DF2 erred by 12% and RPBE by 5%. They take the lowest calculated coverage, which can be below the measured one. In r²SCAN+rVV10, eight changes of a work function, ionisation energy or electron affinity were off by a mean 38% (0.51 eV, against a mark of 25%), and 11 of 12 measured signs were right. The largest error was 87% (2.6 eV), for O on diamond, where the search found a rebuilt layer that the real surface needn't have. No binding energy was checked on a semiconductor. Against nine measured enthalpies of reactions among main-group gases, the bare electronic energies were off by a mean 2% (0.16 eV) in r²SCAN+rVV10, 8% in RPBE, 5% in rev-vdW-DF2 and 2% in HSE06. Against four of tungsten's fluorides, which also lack spin–orbit coupling, r²SCAN+rVV10 overbound by a mean 7% (0.9 eV). Removal energies haven't been checked against measurements, and aren't etch rates. They can jump by several eV between coverages, with how well the hole heals. Of about 1,600 whose remaining atoms another calculation also reached, a fifth were over 10% lower with the rest in its lowest known form. RPBE's removal energies can be far below the others'. In one test each on Si, TiN and HfO₂, relaxing the slabs in RPBE at its own volume raised them by 1, 5 and 19% (up to 0.65 eV), which closed under a fifth of that difference. A second search, twice as hard and from another seed, ended over 0.05 eV a cell above or below the first in 3 of 78 plain overlayers, and in 33 of 76 rebuilt layers. Those 33 differed by a median 3% of the mean reaction energy (0.04 eV), and four by over 10%. On the same structures and one k-point, VASP differed from our DFT code by a mean 0.7% in both 173 reaction energies (0.01 eV) and 100 removal energies (0.03 eV). Lower structures can still have been missed. A rebuilt layer's shift of levels depends on the structure that its search ended in, which all the methods share. In 76 such layers a second search moved it by a mean 22% (0.24 eV) in r²SCAN+rVV10, and by up to 2 eV, with a change of sign. It moved 78 plain overlayers' shifts by a mean 4%, and seven of those by 0.05 to 0.5 eV.", "lowest_structure_in_r²SCAN+rVV10": "Back bonds broken in the cell: 14. Added atoms that lie beneath a neighbour: 0. Atoms other than H, N, O, S and halogens that lie over 1.2 Å from the starting places that they best match: 4 C (up to 4.1 Å; 1 lifted by over 1.5 Å, and at most 1.6) and 3 Si (up to 5.8 Å; 2 lifted by over 1.5 Å, and at most 3.6). New bonds among the surface's own atoms: 4 C–Si and 4 C–C.", "reaction_energies_eV (negative is downhill)": [{"reaction": "1/2 I₂(g) → I(surface)", "mean_from_the_starting_surface": {"r²SCAN+rVV10": -0.75, "RPBE": -0.2, "rev-vdW-DF2": -0.71, "HSE06": -0.45}, "methods_on_its_sign": "they agree", "mean_from_8_to_12_in_the_cell": {"r²SCAN+rVV10": 0.1, "RPBE": 0.4, "rev-vdW-DF2": 0.12, "HSE06": 0.36}}, {"reaction": "I(g) → I(surface)", "mean_from_the_starting_surface": {"r²SCAN+rVV10": -1.8, "RPBE": -1.2, "rev-vdW-DF2": -1.82, "HSE06": -1.48}, "methods_on_its_sign": "they agree"}, {"reaction": "HI(g) → I(surface) + 1/2 H₂(g)", "mean_from_the_starting_surface": {"r²SCAN+rVV10": -0.71, "RPBE": -0.17, "rev-vdW-DF2": -0.7, "HSE06": -0.37}, "methods_on_its_sign": "they agree"}], "taking_off_an_atom": {"about": "The energy to take one atom of the surface into the gas, alone or with ligands from within 5 Å. PET-MAD-S ranked up to 12 unlike atoms that have enough within that reach, mostly with only their own and the nearest others, and DFT relaxed what the easiest of those left behind. That had no further search, so each value is an upper bound on its reaction's energy in this cell. A lone atom was taken from a modified site. Bonds and moves are net changes, since a like atom can drop into the hole. Only these products were tried.", "from_this_surface": [{"leaves_as": "SiI₃(g)", "its_unpaired_electrons_in_r²SCAN+rVV10": 1, "energy_eV": {"r²SCAN+rVV10": 2.36, "RPBE": 0.33, "rev-vdW-DF2": 2.29, "HSE06": 1.34}, "methods_on_the_sign": "they agree", "bonds_cut": {"C–Si": 1}, "its_ligands": "It had 3 of its 3 ligands already.", "atoms_tried": 6, "largest_move_of_the_rest_Å": 0.36}, {"leaves_as": "SiI₄(g)", "its_unpaired_electrons_in_r²SCAN+rVV10": 0, "energy_eV": {"r²SCAN+rVV10": 0.68, "RPBE": -2.11, "rev-vdW-DF2": 0.65, "HSE06": -0.75}, "methods_on_the_sign": "they disagree, though the two with dispersion agree", "bonds_cut": {"C–Si": 1, "Si–I": 1}, "net_bonds_gained_by_the_rest": {"C–Si": 1}, "its_ligands": "It had 3 of its 4 ligands, and took 1 from other atoms.", "atoms_tried": 6, "largest_move_of_the_rest_Å": 1.41, "with_the_rest_in_its_lowest_known_form": {"about": "Another calculation reached a lower structure of the remaining atoms, by taking SiI₄ off the surface with added I (12 in the cell), in another structure of that surface. Getting there from this one may take several hops, which weren't calculated.", "energy_eV": {"r²SCAN+rVV10": 0.07, "RPBE": -2.67, "rev-vdW-DF2": -0.03, "HSE06": -1.2}}}, {"leaves_as": "CI₄(g)", "its_unpaired_electrons_in_r²SCAN+rVV10": 0, "energy_eV": {"r²SCAN+rVV10": 4.61, "RPBE": 1.17, "rev-vdW-DF2": 4.02, "HSE06": 3.17}, "methods_on_the_sign": "they agree", "bonds_cut": {"C–Si": 2, "C–C": 1, "Si–I": 5}, "net_bonds_gained_by_the_rest": {"Si–Si": 1, "C–Si": 4}, "its_ligands": "It had none of its 4 ligands, and took 4 from other atoms.", "atoms_tried": 6, "largest_move_of_the_rest_Å": 2.15}], "from_the_starting_surface": [{"leaves_as": "Si(g)", "its_unpaired_electrons_in_r²SCAN+rVV10": 2, "energy_eV": {"r²SCAN+rVV10": 7.31, "RPBE": 6.17, "rev-vdW-DF2": 6.78, "HSE06": 7.17}, "methods_on_the_sign": "they agree", "bonds_cut": {"C–Si": 3}, "net_bonds_gained_by_the_rest": {"C–C": 2, "C–Si": -2}, "atoms_tried": 3, "largest_move_of_the_rest_Å": 2.42, "with_the_rest_in_its_lowest_known_form": {"about": "Another calculation reached a lower structure of the remaining atoms, by taking SiS off the surface with added S (1 in the cell). Getting there from this one may take several hops, which weren't calculated.", "energy_eV": {"r²SCAN+rVV10": 7.08, "RPBE": 5.91, "rev-vdW-DF2": 6.54, "HSE06": 6.98}}}]}, "the_modified_layer": {"about": "All in r²SCAN+rVV10, as means over each group. For the surface's own atoms, two numbers are the values before and after the modification. Bonds are judged by distance. A back bond joins two of the starting surface's atoms, other than H and terminal groups, and counts as broken once it's 25% longer or another atom has gone into it. ICOHP (more negative for a stronger covalent bond, and not a bond energy) and the bond order ICOBI come from our DFT code's own, still provisional projection, and compare only between bonds of the same elements. Bader's charges are left out where their basins are in doubt. Löwdin's depend on the projection, and show only trends.", "added_atoms": [{"atoms": "10 I, bonded to 1 Si", "height_over_those_Å": 1.44, "Bader_charge_e": -0.52, "Löwdin_charge_e": -0.05, "I–Si": {"length_Å": 2.461, "range_Å": [2.42, 2.54], "ICOHP_eV": -5.47, "ICOBI": 0.91}}, {"atoms": "2 I, bonded to 2 Si", "height_over_those_Å": 1.41, "Bader_charge_e": -0.53, "Löwdin_charge_e": 0.24, "I–Si": {"length_Å": 2.559, "range_Å": [2.48, 2.66], "ICOHP_eV": -4.07, "ICOBI": 0.63}}], "lowest_and_highest_added_atom_over_the_starting_top_Å": [0.47, 4.74], "mean_distance_to_the_nearest_like_added_atom_Å": {"I": 3.58}, "the_surface's_atoms": [{"atoms": "6 Si, bonded to 1 I of the added atoms", "rise_Å": 0.05, "Bader_charge_e": [2.81, 2.58], "change_of_Löwdin_charge_e": -0.22, "back_bonds_an_atom": {"before": 3.3, "kept": 2.8, "broken": 0.5, "new": {"Si": 0.2}}, "kept_back_bonds": {"to": "C", "length_Å": [1.826, 1.847], "ICOHP_eV": [-8.0, -7.33], "ICOBI": [0.951, 0.849]}}, {"atoms": "1 Si, bonded to 2 I of the added atoms", "rise_Å": 0.34, "Bader_charge_e": [2.74, 2.5], "change_of_Löwdin_charge_e": -0.3, "back_bonds_an_atom": {"before": 3.0, "kept": 2.0, "broken": 1.0}, "kept_back_bonds": {"to": "C", "length_Å": [1.809, 1.82], "ICOHP_eV": [-8.18, -7.68], "ICOBI": [0.966, 0.943]}}, {"atoms": "2 lifted Si, bonded to 3 I of the added atoms", "rise_Å": 3.48, "Bader_charge_e": [2.75, 2.27], "change_of_Löwdin_charge_e": -0.52, "back_bonds_an_atom": {"before": 3.0, "kept": 0.0, "broken": 3.0, "new": {"C": 1.0}}}], "broken_back_bonds_in_the_cell": 14}, "levels_eV": {"about": "The edges are the highest filled and lowest empty levels on the mesh, from the vacuum over the top face. The whole slab's are often states of its untreated back, so the upper half's take only levels with a third or more of their weight above about the starting slab's middle, and can jump by 1 eV or more as a level crosses that share. They are a thin slab's, which may be surface states, and aren't the bulk's ionisation energy or electron affinity.", "edges": {"r²SCAN+rVV10": {"before": {"whole_slab": [-5.64, -4.63], "upper_half": [-5.64, -4.63]}, "after": {"whole_slab": [-5.18, -4.51], "upper_half": [-5.18, -4.51]}}, "HSE06": {"before": {"whole_slab": [-5.95, -4.39], "upper_half": [-5.95, -4.39]}, "after": {"whole_slab": [-5.51, -4.32], "upper_half": [-5.51, -4.29]}}}, "rise_of_the_vacuum_level_over_the_held_atoms'_potential": {"r²SCAN+rVV10": 0.03, "RPBE": 0.01, "rev-vdW-DF2": -0.06, "HSE06": 0.08}}, "other_structures": {"others_that_r²SCAN+rVV10_relaxed_to_within_0.01_to_0.2_eV_a_cell": 0, "some_with_other_sites_or_bonds (which needn't be the next lowest)": [{"r²SCAN+rVV10_energy_above_this_one_eV_a_cell": 0.69, "added_atoms": "8 I bonded to 1 Si; 3 I bonded to 2 Si; 1 I bonded to 1 C. Broken bonds of the surface's own: 11. New ones: 6."}, {"r²SCAN+rVV10_energy_above_this_one_eV_a_cell": 1.96, "added_atoms": "8 I bonded to 1 Si; 3 I bonded to 2 Si; 1 I bonded to 1 C and 1 Si. Broken bonds of the surface's own: 17. New ones: 13."}, {"r²SCAN+rVV10_energy_above_this_one_eV_a_cell": 1.99, "added_atoms": "9 I bonded to 1 Si; 1 I bonded to 1 C; 1 I bonded to 1 Si, with at least one of those over 0.6 Å above it; 1 I bonded to 2 Si. Broken bonds of the surface's own: 17. New ones: 11."}]}, "structure": {"about": "Relaxed in r²SCAN+rVV10, in Cartesian Å, and without its 64 deepest atoms.", "cell": [[10.652, 0.0, 0.0], [0.0, 10.068, 0.0], [0.0, 0.0, 29.0]], "added": ["I 8.74 0.47 16.03", "I 3.59 1.05 15.77", "I 6.02 7.92 15.52", "I 1.73 4.35 15.43", "I 5.55 4.33 15.23", "I 9.85 6.91 14.96", "I 3.00 7.86 13.46", "I 0.84 0.66 13.39", "I 9.30 3.44 13.33", "I 6.30 1.40 13.14", "I 7.03 5.54 11.98", "I 1.43 5.19 11.77"], "others": ["Si 8.16 8.61 14.62", "Si 3.60 3.10 14.40", "C 8.07 8.85 12.77", "C 3.61 2.91 12.54", "C 8.44 9.93 12.17", "C 3.42 1.74 11.96", "Si 1.71 7.69 11.36", "Si 7.12 7.93 11.35", "C 5.41 8.32 11.26", "Si 5.33 0.03 11.24", "C 0.04 8.18 11.22", "C 8.99 0.64 11.20", "C 3.59 0.70 11.19", "Si 0.09 9.94 11.19", "Si 9.32 2.55 11.04", "Si 4.27 3.64 10.83", "Si 4.51 7.49 9.90", "C 2.72 8.13 9.81", "C 4.35 5.51 9.81", "C 8.02 3.15 9.77", "Si 9.82 7.51 9.76", "C 8.04 8.21 9.76", "Si 0.86 2.50 9.74", "Si 2.67 10.05 9.73", "Si 6.18 2.55 9.73", "C 6.23 0.68 9.72", "C 0.93 0.62 9.70", "C 2.70 3.20 9.67", "Si 7.98 0.01 9.64", "Si 8.14 5.00 9.62", "C 9.73 5.71 9.61", "Si 2.62 5.02 9.52", "C 5.33 8.13 8.24", "C 7.06 5.64 8.24", "Si 7.11 7.54 8.24", "Si 5.30 5.01 8.21", "Si 1.78 7.58 8.21", "Si 5.33 10.03 8.20", "C 3.56 0.60 8.20", "Si 10.61 5.05 8.19", "C 0.02 8.19 8.17", "C 0.02 3.15 8.17", "Si 0.02 10.05 8.17", "C 8.90 0.63 8.17", "Si 8.89 2.52 8.16", "Si 3.56 2.49 8.16", "C 5.34 3.13 8.14", "C 1.72 5.70 8.12"]}, "run_times": ["r²SCAN+rVV10 relaxation of the starting surface in our DFT code, with other functionals' single points (112 atoms): 855 s on 16 vCPUs (Intel Xeon).", "r²SCAN+rVV10 relaxations of a gas in our DFT code, with other functionals' single points, 8 runs (1 to 5 atoms): 29 to 745 s each on 8 vCPUs (AMD EPYC, AMD EPYC 9755, Intel Xeon).", "relaxations with the treatment undone, on the learned potential PET-MAD-S (1.6): 37 s on 16 vCPUs (AMD EPYC 9755).", "r²SCAN+rVV10 relaxations of the surfaces that products leave behind, in our DFT code, with other functionals' single points, 2 runs (111 to 120 atoms): 4,092 to 8,561 s each on 16 vCPUs (AMD EPYC 9755, Intel Xeon).", "HSE06 single points in our DFT code, from r²SCAN+rVV10's states, 2 runs (112 to 124 atoms): 55 to 132 s each on one H100.", "basin hopping on the learned potentials PET-MAD-XS and PET-MAD-S (1.6), 2 runs (124 atoms): 2,326 to 2,436 s each on 16 vCPUs (Intel Xeon).", "random changes to structures, with no calculation, 2 runs: 9 to 10 s each on 4 vCPUs (AMD EPYC, Intel Xeon).", "relaxations with a learned potential, and not DFT, 4 runs (124 atoms): 1 to 28 s each on one shared H100.", "r²SCAN+rVV10 relaxations of a coverage's candidates in our DFT code, with other functionals' single points, 4 runs (124 atoms): 1,750 to 4,040 s each on 16 vCPUs (AMD EPYC, AMD EPYC 9755, Intel Xeon 6975P-C).", "a look for atoms to remove, on the learned potential PET-MAD-S (1.6): 71 s on 16 vCPUs (AMD EPYC 9755)."]}